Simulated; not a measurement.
{"formula": "Bi2Te2S", "space_group": "R-3m", "property": "point defect", "of": {"defect": "F on S's site"}, "method": {"name": "HSE06 supercell at one k-point, with the atoms held where r²SCAN+rVV10 left them after a search in PBEsol, and corrected for its size", "program": "VASP 6.6.1, with our DFT code for the band gap and the permittivities, and pydefect 0.10.1 for the correction", "known_error": "Twenty donors' levels were 0.13 eV from measured ones on average, but the eight deeper than 0.1 eV were 0.3 off and the worst 1.2."}, "notes": ["Charges from +1 to −1 were calculated, in a supercell of 50 atoms whose images lie 11.3 Å apart. There, at one mean-value k-point, away from Γ, VASP relaxed nine defect structures with PBEsol, and then, with r²SCAN+rVV10, the best at each charge that the defect held. A relaxation stops, often at its first step in the second functional, once it is predicted to gain under 4 meV more in the first or 8 meV in the second, and that gain is counted. One that runs out of steps may have up to 50 meV left. The size correction (after Kumagai and Oba) uses a static permittivity of 16 to 84 by axis.", "A DX centre isn't ruled out, since the search has missed that deep state of charge −1 in other such donors. Only the nearest neighbours are listed, so longer bonds may be left out.", "A shallow level's depth isn't the hybrid's own, since the model takes its mass and permittivity from the study in r²SCAN.", "The remaining notes are on the crystal's structure and ground state.", "The ground state's two gaps alone don't show whether spin–orbit coupling has inverted the bands.", "Without spin–orbit coupling, the gap in r²SCAN+rVV10 of a compound of Pb, Bi or Po can be far wider than the real one, as it is in PbTe and Bi₂Te₃.", "With spin–orbit coupling a gap in r²SCAN+rVV10 is usually too narrow, unless the bands are inverted, so it needn't be nearer the real one than the gap without."], "caution": "Some of these results are doubtful; see the notes after them.", "structure": {"cell": {"a": 4.256, "c": 30.538}, "sites": [["Bi", "6c", 0, 0, 0.3901], ["Te", "6c", 0, 0, 0.2185], ["S", "3a", 0, 0, 0]], "relaxed_in": "r²SCAN+rVV10", "starting_structure": "a measured one from the Crystallography Open Database"}, "values": {"host_band_gap_eV": 0.78, "stable_charges": [1, 0], "further_charges_may_be_stable": true, "transition_levels": [{"charges": "+1/0", "above_valence_band_eV": 0.78, "below_conduction_band_eV": 0.0, "kind": "shallow donor"}]}, "ground_state": {"method": "r²SCAN+rVV10", "program": "our DFT code", "energy_above_hull_meV_per_atom": 0, "magnetic_order": "none"}, "notes_on_the_results": {"notes": ["VASP then ran HSE06 on two of the defect's structures and on the perfect cell, with the atoms held. Those are the states that were stable in r²SCAN or might become so, and the hybrid hasn't tested any other charge. The valence-band top is the perfect cell's highest level, moved by r²SCAN's step from its k-point to the true top, and the gap of 0.8 eV is HSE06's by our DFT code. These values leave out spin–orbit coupling, which narrows the ground state's gap by 0.41 eV.", "As the Fermi level rises through the gap, the defect's charge goes from +1 to 0. (+1/0) is shallow: no deeper state of its electron was found, and a hydrogen-like model with a calculated band mass of 0.14 free-electron masses binds it by under 0.01 eV. No negative state was found to be stable in the gap.", "Counting from the valence-band top, the study from r²SCAN+rVV10's energies, in the same gap, has (+1/0) shallow, under 0.01 eV from the conduction-band bottom by a hydrogen-like model.", "At a charge of +1, it has 6 Bi at 2.85 to 3.07 Å, where S had 6 Bi at 3.01 Å.", "In HSE06 some of the charge is in a band at a charge of 0, so that state is left out.", "These further numbers aren't settled. A state at a charge of 0 isn't counted, since some of the charge is in a band. If it is counted, then by HSE06's own states, at +1 and 0, (+1/0) lies 0.34 eV inside the conduction band. The energy of so spread an electron depends on the cell. At its one k-point, the perfect crystal's lowest empty level lies 0.51 eV above the conduction-band bottom, and the electron gains up to 0.08 eV by exchange with itself.", "The remaining notes are on the crystal's structure and ground state.", "Learned potentials relaxed some other structures of this formula and put them higher, and DFT didn't calculate them, so one may still be lower."]}, "run_times": {"this_property": ["Our DFT code, r²SCAN single point, 2 runs (5 atoms): 3 s (64 k-points) and 5 s (338 k-points) on 4 vCPUs (AMD EPYC).", "Our DFT code, r²SCAN single point with band energies, 3 runs (5 atoms): from 3 s (169 k-points, bands at 3 k-points) to 6 s (169 k-points, bands at 88 k-points) on 4 vCPUs, summing to 14 s.", "Our DFT code, HSE06 single point with band energies (5 atoms, 100 k-points, bands at 3 k-points): 28 s on 16 vCPUs (AMD EPYC).", "Our DFT code, r²SCAN DFPT Γ-point phonons, permittivity and Born charges with their ground state (5 atoms, 338 k-points, further k-points of its own for the field's response): 2.3 min on 4 vCPUs (Intel Xeon 6975P-C).", "pydefect, finite-size charge corrections, 9 runs: 2 to 3 s each on 4 vCPUs, summing to 20 s.", "Its runs, timed or not, include those on the perfect crystal, and the semilocal search for the defect's structures."]}}